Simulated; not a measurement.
{"series": "A molecule breaks one of a surface atom's bonds (the etchant: X₂; the proton's relay: none; the surface: Si₀.₅Ge₀.₅(100)-(2×1), with one X on each dimer atom; the site: atom 54, (*Ge)(*Si)(*SiX)GeX; the bond: to *Si (a back bond); the atom's end groups: X; the atom's bonds to the solid: 3)", "what_changes": "the halogen X", "about": "These values are gathered from the members' own records, and the series may have further members that aren't given here. A pair of members is compared in the methods that have both. The methods disagree on it if two put it in opposite orders, each by more than any stated margin, and it's otherwise too close to tell if one is within that margin. Signs are counted likewise. A percentage is null where the mean size is within the margin. Agreement between methods doesn't show that they're right.", "quantities": [{"quantity": "the reaction energy, in eV", "methods_and_checks": ["Plane-wave PAW DFT on slabs in VASP 6.6.1, with no zero-point terms. A learned potential proposed the structures, r²SCAN+rVV10 converged them, and any other method is a single point on those. Where 17 saddles from the same search were set against experiments, mostly for small molecules on silicon and metals, r²SCAN+rVV10's energy from the gas was off by 0.38 eV on average (70% of their mean size), and too low in 16. Against seven measured activation energies of eliminations from silanes, halodisilanes and germanes in the gas, r²SCAN+rVV10 with zero-point terms was off by 0.18 eV on average (8%), and missed our mark on the changes between like reactions (0.28 eV off, or about 100% of their mean size). On those molecules ωB97M-V (7%) and CCSD(T) (5%) met our marks. The highest step of one atom's removal didn't predict the measured activation energies of eight whole etches of Si and SiO₂, and missed our mark. Three of those, all by halogens or their atoms, had a stage for which no path to a stable product was found, and the other five were off by 0.8 eV on average (about 80%). These checks, and any counts of repeated searches, are from calculations in our DFT code, another code. The quickest 26 of 28 steps that were searched afresh in both codes had the same sort of outcome, though in one a search found only a part of the path. Their r²SCAN+rVV10 barriers and other energies differed by a mean 0.018 eV (under 2%), and by at most 0.05 eV but for two reaction energies (0.13 and 0.28 eV), whose searches probably found different products. The other 2 weren't compared. RPBE has no dispersion term, so can put a state that dispersion binds, as it does a large adsorbed molecule, far too high. The methods' agreement is therefore also counted without it."], "members": [{"member": "F", "note": "Its own record lists a doubt. A search for the etchant's first reaction there has a record of its own.", "r²SCAN+rVV10": -6.46, "HSE06-D3(BJ)": -6.12, "rev-vdW-DF2": -6.11, "RPBE": -5.5}, {"member": "Cl", "note": "Its own record lists a doubt. A search for the etchant's first reaction there has a record of its own.", "r²SCAN+rVV10": -1.64, "HSE06-D3(BJ)": -1.47, "rev-vdW-DF2": -1.6, "RPBE": -0.21}], "agreement": {"margin": 0.03, "all methods but RPBE": {"on_each_member's_sign": {"agree": 2, "disagree": 0}, "on_each_pair's_order": {"agree": 1, "disagree": 0}}, "all methods": {"on_each_member's_sign": {"agree": 2, "disagree": 0}, "on_each_pair's_order": {"agree": 1, "disagree": 0}}, "HSE06-D3(BJ) against r²SCAN+rVV10": {"on_each_member's_sign": {"agree": 2, "disagree": 0}, "on_each_pair's_order": {"agree": 1, "disagree": 0}, "mean_difference": 0.255, "mean_absolute_difference_as_percent_of_the_mean_size": 6.3, "mean_absolute_difference_in_changes_between_members_as_percent_of_their_mean_size": 3.5}, "rev-vdW-DF2 against r²SCAN+rVV10": {"on_each_member's_sign": {"agree": 2, "disagree": 0}, "on_each_pair's_order": {"agree": 1, "disagree": 0}, "mean_difference": 0.195, "mean_absolute_difference_as_percent_of_the_mean_size": 4.8, "mean_absolute_difference_in_changes_between_members_as_percent_of_their_mean_size": 6.4}, "RPBE against r²SCAN+rVV10": {"on_each_member's_sign": {"agree": 2, "disagree": 0}, "on_each_pair's_order": {"agree": 1, "disagree": 0}, "mean_difference": 1.19, "mean_absolute_difference_as_percent_of_the_mean_size": 29.5, "mean_absolute_difference_in_changes_between_members_as_percent_of_their_mean_size": 9.8}}}]}